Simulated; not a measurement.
{"title": "the first reaction of Cl• near the Si–Si dimer bond of (*Si)₂(*SiF)SiF, on Si(100)-(2×1), with one F on each dimer atom", "sort": "an etchant's first reaction at a bond", "process": "chemical etching, by neutral molecules or atoms in a vacuum, with no ions, light or solvent", "equation": "the surface + Cl(g) → Cl (on the site's own Si49), with the surface's Si41–Si49 parted", "notation": "A star marks an atom that is bound to the rest of the solid, a dot a dangling bond, and (g) one molecule or atom in the gas.", "surface": "Si(100)-(2×1), with one F on each dimer atom.", "molecules": ["Cl, chlorine atom"], "method": {"slab": "The slab was cut from the bulk crystal, with 7 atomic layers and an H-capped back. The lowest 2 layers and their H are held. For this record DFT relaxed all but the 32 held atoms of the slab's 80 (Si₅₆H₁₆F₈), in a periodic cell of 10.87 by 10.87 Å at 90° (1.18 nm²) that is 25 Å high.", "dft": "Plane-wave PAW DFT, with a cutoff of 570 eV (around which the plane waves fade out), a 2×2 mesh of k-points shifted from Γ by 0.5 and 0.5 of a step, Gaussian smearing of 0.01 eV and a dipole correction. Each gas is one molecule in a box, at the same cutoff. Structures were converged on r²SCAN+rVV10's own forces, to 0.03 eV/Å unless a doubt says otherwise, by our optimiser, in which a learned potential only chooses the next point. Each energy is then a single point with a search for lower electronic states, magnetic ones included. The values in HSE06-D3(BJ), rev-vdW-DF2 and RPBE are such single points on r²SCAN+rVV10's structures, and not those methods' own minima or saddles. RPBE has no dispersion term, so can put a state that dispersion binds, as it does a large adsorbed molecule, far too high.", "search": "Paths were searched with the potential PET-MAD (PET-MAD-S 1.6, learned from r²SCAN without spin), with D3(BJ) added. From 2 choices of reacting atoms it relaxed 96 poses with the bonds half made, tried to climb from 2 of them to saddles, and drove the bonds from 10 other starts, and found 10 paths, repeats included. The choices were of these sorts: at the reacting atom; at its neighbour. One of the lowest paths was then tried in DFT. A lower path, or another reaction altogether, may exist. Any barrier between the gas and the path's start wasn't searched for in DFT. Beside those counts, a second search from 22 new starts, with another learned potential, offered DFT no further path. Paths that begin after some other reaction were refused.", "clusters": "A value “on a cluster” is the slab's in HSE06-D3(BJ), plus the named method's less HSE06-D3(BJ)'s on H15ClFSi9, which is cut from each structure around the reacting atoms, with H on its 15 cut bonds. A gas is its own cluster. Those runs are the DFT code's, all-electron and scalar-relativistic, with the functionals in x2c-TZVPPall with added diffuse functions, and with no counterpoise correction. CCSD(T) is on restricted Hartree–Fock orbitals, with a frozen core and frozen natural orbitals, in x2c-TZVPPall, and MP2 adds the step to x2c-QZVPPall with diffuse functions, without extrapolating. Whatever the cluster leaves out, such as most of a molecule's binding by dispersion, stays the hybrid's. As a test of the cut, the change from r²SCAN+rVV10 to HSE06-D3(BJ) in the reaction energy differs by 0.00 eV between cluster and slab, or 0% of that value.", "zero_point_terms": "They are harmonic, from the vibrations of 6 atoms at and around the reacting bonds, with all the others held.", "warnings": "The optimiser's points go through the program's interface for dynamics, which can warn of a trajectory's energy whenever the search jumps to an unrelated structure. A real change of electronic state at a given structure shows against its single point, and is then listed as a doubt."}, "known_errors": ["For five abstractions of H from silanes and germane by H or Br atoms in the gas, whose measured activation energies are 0.03 to 0.22 eV, r²SCAN+rVV10 and HSE06-D3(BJ) gave no barrier, and CCSD(T) on r²SCAN+rVV10's paths was 67% too low, so all missed our mark. The highest step of one atom's removal didn't predict the measured activation energies of eight whole etches of Si and SiO₂, and missed our mark. Three of those, all by halogens or their atoms, had a stage for which no path to a stable product was found, and the other five were off by 0.8 eV on average (about 80%).", "In a random 44 steps with a whole barrier, a harder search from another seed moved that by a mean 0.04 eV (3%), and lowered no highest saddle by over 0.05 eV, but in two it found only a barrier 0.3 or 0.5 eV (5 or 48%) higher. Of eight with a partial or stray path, it lowered one by 1.05 eV (75% of those barriers' mean). Of 11 with no barrier, it gave a saddle in one. ", "Energies are electronic ones, extrapolated to no smearing, with no zero-point, thermal or entropy terms and no spin–orbit coupling. They hold for this slab and coverage, and the slab's size wasn't varied for this case.", "Only this bond was searched, so the etchant may react more easily at another. "], "doubts": ["Semilocal DFT spreads an unpaired electron too widely, which usually lowers a radical's barriers, and can remove them.", "Spin–orbit coupling is left out. It lowers a free halogen atom more than a bound one, so energies from the gas are too low, slightly for Cl and most for I.", "Some of these results are doubtful; see the notes after them."], "reacting_bonds": {"mechanism_searched": "A search for the cleavage of just this bond found no path from the whole etchant and surface. So this one asked only for the radical's binding to either of its atoms, and the equation tells what followed. A further try then did find a path for that cleavage, which has a record of its own.", "how_the_search_began": "at the reacting atom", "bonds_to_form": ["Si49–Cl81"]}, "outcome": "No barrier was found along this path. DFT followed it downhill to the reacted state. It starts 0.18 eV below the reactants apart, with the gas's nearest atom 3.3 Å from one of the surface's.", "values": [{"quantity": "barrier from the path's start to its end", "definition": "No saddle was found, in r²SCAN+rVV10. The other methods didn't test that.", "eV": {"r²SCAN+rVV10": 0.0}}, {"quantity": "reaction energy", "definition": "The energy of the path's end less that of the reactants apart. It's negative where the step releases energy. The product is the minimum in which this path ends, and may not be the lowest.", "eV": {"r²SCAN+rVV10": -1.92, "CCSD(T) on a cluster": -1.62, "HSE06-D3(BJ)": -1.8, "rev-vdW-DF2": -1.86, "RPBE": -1.38, "ωB97M-V on a cluster": -1.79}, "agreement": "The slab's 3 methods with dispersion agree on the sign, and span 0.12 eV, or 6% of r²SCAN+rVV10's value. RPBE, without dispersion, has the same sign as r²SCAN+rVV10.", "zero_point_term_to_add_eV": {"r²SCAN+rVV10": 0.03}}], "states": {"about": "All of these are r²SCAN+rVV10's, unless a key names another method. An atom's number is its place in the cell, and a bonded neighbour is any atom within about 1.3 times the sum of the covalent radii, which at a saddle can be a mere contact. Energies count from the surface before the step, with any arriving gas far away. Bader's charges are left out where their basins were doubtful, and on a slab with covalent bonds between like atoms, where their signs can mislead. Löwdin's are on another scale, and are too positive by the electrons that their orbitals miss, as their mean shows. Atoms' moments are Hirshfeld's. A slab's gap and edges are those of the whole thin slab at its k-points, surface states and underside included, so they aren't the material's own. Those points omit Γ, so they can overstate even the slab's gap, and serve only to compare states. The dipole is the whole cell's, and is positive where its positive end is on top.", "in_order": [{"state": "the surface before the step", "is": "a minimum", "bonded_neighbours_Å": {"Si49": "F73 1.60, Si48 2.35, Si41 2.35, Si52 2.42"}, "loewdin_charges_e": {"Si49": 0.69, "mean of all atoms": 0.04}, "gap_eV": {"r²SCAN+rVV10": 1.42, "HSE06-D3(BJ)": 1.88}, "band_edges_from_the_vacuum_eV": {"r²SCAN+rVV10": {"highest_filled": -6.74, "lowest_empty": -5.32}, "HSE06-D3(BJ)": {"highest_filled": -7.12, "lowest_empty": -5.24}}, "dipole_e_Å": -1.01}, {"state": "the arriving gas", "is": "an atom of Cl", "bonded_neighbours_Å": {"Cl81": "none"}, "loewdin_charges_e": {"Cl81": 0.01, "mean of all atoms": 0.01}, "moments_muB": {"molecule": 1.0, "Cl81": 1.0}}, {"state": "the path's start", "is": "no minimum, but the point from which DFT's free relaxation began, as the potential's search placed it", "energy_eV": -0.18, "lengths_Å": {"Si49–Cl81": 4.23}}, {"state": "the path's end", "is": "a minimum", "energy_eV": -1.92, "lengths_Å": {"Si49–Cl81": 2.07}, "bonded_neighbours_Å": {"Si49": "F73 1.60, Cl81 2.07, Si48 2.40, Si52 2.40", "Cl81": "Si49 2.07"}, "loewdin_charges_e": {"Si49": 0.89, "Cl81": -0.18, "mean of all atoms": 0.05}, "moments_muB": {"cell": 1.0, "Si41": 0.46}, "gap_eV": {"r²SCAN+rVV10": 0.75, "HSE06-D3(BJ)": 1.08}, "dipole_e_Å": -0.97, "other_bonds_since_the_reactants": "Si41–Si49 parted"}]}, "structures": {"about": "Positions in Å of the reacting groups and the atoms that hold them, with the vacuum along +z. The minima and saddles are r²SCAN+rVV10's. The slab is periodic in its plane, so two bonded atoms may be printed a cell apart.", "the path's start": "Si41 4.14 6.74 13.72; Si48 1.42 4.02 13.75; Si49 3.22 4.95 14.96; Si52 4.94 3.23 14.96; F73 2.82 5.41 16.43; Cl81 2.72 2.98 18.67", "the path's end": "Si41 4.19 6.82 13.60; Si48 1.44 4.01 13.84; Si49 3.10 4.41 15.52; Si52 5.05 3.13 14.98; F73 3.19 5.90 16.12; Cl81 2.59 3.32 17.20"}, "notes_on_the_results": {"doubts": ["By the path's end, Si41–Si49 parted too. The search didn't ask for that, and the energies include it.", "A lower electronic state turned up at the path's end, and was relaxed there. The path itself was followed in a higher one."]}, "run_times": ["search for the step's paths with the learned potential PET-MAD and D3(BJ), 2 runs (81 atoms): 318 to 1,042 s each on 16 vCPUs (AMD EPYC).", "starts for a second search with the learned potential PET-MAD and D3(BJ), 2 runs (81 atoms): 105 to 165 s each on 8 vCPUs (AMD EPYC, Intel Xeon).", "searches for saddles and their ends with a learned potential, and not DFT, 2 runs (81 atoms): 45 to 93 s each on one shared H100.", "single points on a second search's paths with the learned potential PET-MAD and D3(BJ) (81 atoms): 36 s on 4 vCPUs (Intel Xeon).", "r²SCAN+rVV10 relaxation, with the learned potential PET-MAD choosing the steps, 14 runs (80 to 81 atoms): 30 to 1,715 s each on 16 vCPUs (AMD EPYC, Intel Xeon).", "r²SCAN+rVV10 single point, with a search for lower electronic states, 20 runs (80 to 81 atoms): 48 to 1,433 s each on 16 vCPUs (AMD EPYC, Intel Xeon).", "r²SCAN+rVV10 relaxation of a molecule in the DFT code, with the learned potential PET-MAD choosing the steps (1 atoms): 77 s on 8 vCPUs (AMD EPYC).", "r²SCAN+rVV10 single point of a molecule in the DFT code, with a search for lower electronic states (1 atoms): 131 s on 8 vCPUs (AMD EPYC).", "r²SCAN+rVV10 search for saddles and their ends in the DFT code, with the learned potential PET-MAD choosing the steps, 3 runs (81 atoms): 1,690 to 14,421 s each on 16 vCPUs (Intel Xeon).", "search for the lowest product with the learned potential PET-MAD and D3(BJ) (81 atoms): 213 s on 16 vCPUs (AMD EPYC).", "rev-vdW-DF2 single point of a molecule in the DFT code, with a search for lower electronic states (1 atoms): 84 s on 8 vCPUs (AMD EPYC).", "RPBE single point of a molecule in the DFT code, with a search for lower electronic states (1 atoms): 26 s on 8 vCPUs (AMD EPYC).", "HSE06-D3(BJ) single point of a molecule in the DFT code, with a search for lower electronic states (1 atoms): 34 s on 8 vCPUs (AMD EPYC).", "rev-vdW-DF2 single point, with a search for lower electronic states, 4 runs (80 to 81 atoms): 40 to 159 s each on 16 vCPUs (AMD EPYC, Intel Xeon, Intel Xeon 6975P-C).", "RPBE single point, with a search for lower electronic states, 4 runs (80 to 81 atoms): 32 to 127 s each on 16 vCPUs (AMD EPYC, Intel Xeon).", "HSE06-D3(BJ) single point, with a search for lower electronic states (80 atoms): 18 s on one H200.", "HSE06-D3(BJ) single point, with a search for lower electronic states, 3 runs (81 atoms): 15 to 19 s each on one H100.", "r²SCAN+rVV10 force constants by finite differences in the DFT code, 5 runs (80 to 81 atoms): 242 to 1,782 s each on 16 vCPUs (AMD EPYC, AMD EPYC 9755, Intel Xeon).", "r²SCAN+rVV10 force constants by finite differences in the DFT code (1 atoms): 99 s on 8 vCPUs (AMD EPYC).", "single points of a molecule or a capped cluster in HSE06-D3(BJ), ωB97M-V, r²SCAN+rVV10, in a triple-zeta basis, in the DFT code, 5 runs (1 to 26 atoms): 4 to 159 s each on 8 vCPUs (AMD EPYC, Intel Xeon).", "CCSD(T) of a molecule or a capped cluster in a triple-zeta basis, with MP2 in a quadruple-zeta one, in the DFT code, 4 runs (23 to 26 atoms): 179 to 634 s each on 32 vCPUs (AMD EPYC, Intel Xeon).", "CCSD(T) of a molecule or a capped cluster in a triple-zeta basis, with MP2 in a quadruple-zeta one, in the DFT code (1 atoms): 3 s on 8 vCPUs (AMD EPYC).", "search for open lines to the bond with the learned potential PET-MAD and D3(BJ) (81 atoms): 861 s on 16 vCPUs (AMD EPYC).", "r²SCAN+rVV10 search for a direct attack in the DFT code, with the learned potential PET-MAD choosing the steps, 8 runs (81 atoms): 1,155 to 4,579 s each on 16 vCPUs (AMD EPYC, Intel Xeon).", "first guesses at the step's saddles with the learned potential PET-MAD and D3(BJ) (81 atoms): 263 s on 16 vCPUs (AMD EPYC).", "relaxations with a learned potential, and not DFT (81 atoms): 33 s on one shared H100.", "checks of the proposed structures with the learned potential PET-MAD and D3(BJ) (81 atoms): 40 s on 8 vCPUs (Intel Xeon).", "search for an intact product with the learned potential PET-MAD and D3(BJ) (81 atoms): 307 s on 16 vCPUs (AMD EPYC)."]}